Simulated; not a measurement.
{"formula": "Ba2WO3F4", "space_group": "Cc", "property": "point defect", "of": {"defect": "O vacancy", "site": ["O", "4a", 0.0583, 0.4077, 0.1783]}, "method": {"name": "HSE06 supercell at one k-point, with the atoms held where r²SCAN left them after a search in PBEsol, and corrected for its size", "program": "VASP 6.6.1, with our DFT code for the band gap and the permittivities, and pydefect 0.10.1 for the correction", "known_error": "Seven anion vacancies' levels were 0.5 eV from measured ones on average."}, "notes": ["Only the nearest neighbours are listed, so longer bonds may be left out.", "In such a compound of W, HSE06's gap may be too wide as well as too narrow, and the levels' depths err with it.", "The remaining notes are on the crystal's structure and ground state.", "In a wide-gap oxide of Ti, V, Nb, Ta, Mo or W, the gap in r²SCAN is typically 0 to 15% below the measured edge of absorption, by our tests.", "With spin–orbit coupling a gap in r²SCAN is usually too narrow, so it needn't be nearer the real one than the gap without."], "caution": "Some of these results are doubtful; see the notes after them.", "values": {"host_band_gap_eV": 5.29, "stable_charges": [2, 1, 0], "further_charges_may_be_stable": true, "transition_levels": [{"charges": "+2/+1", "above_valence_band_eV": 3.52, "below_conduction_band_eV": 1.78}, {"charges": "+1/0", "above_valence_band_eV": 4.9, "below_conduction_band_eV": 0.39}]}, "structure": {"cell": {"a": 11.481, "b": 9.438, "c": 7.186, "beta": 126.06}, "sites": [["Ba", "4a", 0, 0.1181, 0], ["Ba", "4a", 0.2076, 0.3246, 0.6716], ["W", "4a", 0.3827, 0.031, 0.5483], ["O", "4a", 0.0583, 0.4077, 0.1783], ["O", "4a", 0.2833, 0.1835, 0.3929], ["O", "4a", 0.3674, 0.0607, 0.7919], ["F", "4a", 0.0022, 0.1507, 0.3785], ["F", "4a", 0.1886, 0.0834, 0.893], ["F", "4a", 0.32, 0.4628, 0.0567], ["F", "4a", 0.4619, 0.1664, 0.1905]], "relaxed_in": "r²SCAN", "starting_structure": "a calculated one from the Materials Project"}, "ground_state": {"method": "r²SCAN", "program": "our DFT code", "energy_above_hull_meV_per_atom": 0, "magnetic_order": "none"}, "notes_on_the_results": {"notes": ["Charges from +2 to 0 were calculated, in a supercell of 80 atoms whose images lie 11.5 Å apart. There, at one mean-value k-point, away from Γ, VASP relaxed seven defect structures with PBEsol, and then, with r²SCAN, the best at each charge that the defect held. A relaxation stops, often at its first step in the second functional, once it is predicted to gain under 4 meV more in the first or 8 meV in the second, and that gain is counted. One that runs out of steps may have up to 50 meV left. The size correction (after Kumagai and Oba) uses a static permittivity of 10.4 to 19.5 by axis. Of three sites it is on the one that is lowest at a charge of +2, by 0.12 and 0.48 eV in PBEsol. Its other charges were started only there, and on another site its levels may differ.", "VASP then ran HSE06 on three of the defect's structures and on the perfect cell, with the atoms held. Those are the states that were stable in r²SCAN or might become so, and the hybrid hasn't tested any other charge. The valence-band top is the perfect cell's highest level, moved by r²SCAN's step from its k-point to the true top, and the gap of 5.3 eV is HSE06's by our DFT code. These values leave out spin–orbit coupling, which narrows the ground state's gap by 0.11 eV.", "As the Fermi level rises through the gap, the defect's charge goes from +2 to +1, then 0. (+2/+1) lies 3.52 eV above the valence-band top and 1.78 eV below the conduction-band bottom. (+1/0) lies 4.90 eV above the valence-band top and 0.39 eV below the conduction-band bottom. No negative state was found to be stable in the gap.", "Counting from the valence-band top, the study from r²SCAN's energies, in the same gap, has (+2/+1) at 3.66 eV; (+1/0) at 4.74 eV.", "At a charge of +2, one F atom nearby moves 2.7 Å, into the empty site, and then has 1 W at 1.91 Å. At a charge of +1, with one unpaired electron and 79% of the atoms' spin on one W, one F atom nearby moves 2.7 Å, into the empty site, and then has 1 W at 1.95 Å. At a charge of 0, one F atom nearby moves 2.7 Å, into the empty site, and then has 1 W at 1.98 Å and 1 Ba at 2.89 Å.", "At a charge of 0, HSE06 leaves a force of 0.9 eV/Å, net of any in the perfect cell, on an atom, so that state might gain up to some tenths of an eV by relaxing.", "No run was made at a negative charge, since the search stops where PBEsol shows no level of the defect's own for more electrons, so such a state isn't ruled out.", "The study in r²SCAN has these doubts, which the hybrid hasn't tested. With the Fermi level at the conduction-band bottom, F on O's site and a distant vacancy of F together cost 1.6 eV less, so there this vacancy may turn into such a pair."]}, "run_times": {"this_property": ["Our DFT code, r²SCAN single point (20 atoms, 32 k-points): 19 s on 4 vCPUs (Intel Xeon).", "Our DFT code, HSE06 single point with band energies (20 atoms, 18 k-points, bands at 2 k-points): 53 s on 16 vCPUs (AMD EPYC).", "Our DFT code, r²SCAN single point with band energies (20 atoms, 60 k-points, bands at 4 k-points): 28 s on 4 vCPUs (Intel Xeon).", "Our DFT code, r²SCAN DFPT Γ-point phonons, permittivity and Born charges with their ground state (20 atoms, 32 k-points, further k-points of its own for the field's response): 57 s on 16 vCPUs (AMD EPYC).", "pydefect, finite-size charge corrections, 9 runs: 2 to 4 s each on 4 vCPUs, summing to 21 s.", "Its runs, timed or not, include those on the perfect crystal, and the semilocal search for the defect's structures."]}}